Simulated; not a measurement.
{"formula": "V3O5", "space_group": "P2/c", "property": "surface energy and band edges", "of": {"face": "(1 0 -1)", "terminations": ["half a plane of O, with half a plane of V at 0.37 Å, half a plane of O at 0.75 Å and O at 1.43 Å beneath it as cut", "half a plane of O, with half a plane of V at 0.36 Å, half a plane of O at 0.71 Å and O at 1.42 Å beneath it as cut"]}, "method": {"name": "r²SCAN+U (U = 1 eV on V) on a slab", "program": "dft"}, "notes": ["The cut isn't flat, but goes round some atoms.", "The cut breaks 19.6 V–O (1.95 to 2.19 Å) bonds per nm², for the two new faces together.", "The slab's two sides differ, so its energy and stress are their means, and any pair of numbers is in the order of the terminations.", "In the slab, the orbitals that have a U started from the crystal's own filling. The free atoms were slightly shaken. The outer ions' other fillings weren't searched, and one may lie lower.", "The slab is bare and stoichiometric. A learned potential (PET-OMat) chose its cut and starting positions, from which r²SCAN+U relaxed it, with its middle held.", "The remaining notes are on the crystal's structure and ground state.", "In our tests on oxides, the gap in r²SCAN with a U missed measured ones by 0.5 eV on average, and was about as often too wide as too narrow.", "r²SCAN+U can choose the wrong magnetic order, or give one to a crystal that really has none."], "caution": "Some of these results are doubtful; see the notes after them.", "structure": {"cell": {"a": 9.862, "b": 5.083, "c": 6.96, "beta": 109.14}, "sites": [["V", "2a", 0, 0, 0], ["V", "2b", 0.5, 0.5, 0], ["V", "4g", 0.1301, 0.495, 0.4082], ["V", "4g", 0.3662, 0.0032, 0.0916], ["O", "2e", 0, 0.1853, 0.25], ["O", "2f", 0.5, 0.2951, 0.25], ["O", "4g", 0.0781, 0.3413, 0.6357], ["O", "4g", 0.1992, 0.15, 0.0345], ["O", "4g", 0.3142, 0.3404, 0.4777], ["O", "4g", 0.4181, 0.1509, 0.863]], "relaxed_in": "r²SCAN+U (U = 1 eV on V)", "starting_structure": "a measured one from the Crystallography Open Database", "slab": {"atoms": 64, "thickness_A": 12.9, "surface_cell": {"a": 5.08, "b": 10.03, "gamma": 90.0}}}, "values": {"mean_surface_energy_J_per_m2": null, "ionisation_energy_eV": null, "electron_affinity_eV": null}, "ground_state": {"method": "r²SCAN+U", "program": "dft", "energy_above_hull_meV_per_atom": 0, "magnetic_order": "ferromagnetic"}, "notes_on_the_results": {"notes": ["The slab, or the cell that it's set against, may not have kept the crystal's state of spins and orbitals. So its figures are unreliable, and none is given as a value."], "on_the_method": {"known_error": "None applies, since it gives no value."}}, "run_times": {"this_property": ["The learned potential PET-OMat, first guess at the structure, which DFT may not use (32 atoms): 11 s on 4 vCPUs (AMD EPYC).", "The learned potential PET-OMat, screening and relaxations of candidate slabs, 4 runs: from 83 s (at most 96 atoms, 1 face) to 7.4 min (at most 96 atoms, 12 faces) on 16 vCPUs, summing to 15 min.", "r²SCAN+U single point, 19 runs (spin-polarised): from 21 s (32 atoms, 108 k-points) to 15 min (96 atoms, 30 k-points, cell with vacuum) on 16 vCPUs (AMD EPYC), summing to 86 min.", "r²SCAN+U single point, 3 runs (96 atoms, spin-polarised, cell with vacuum): from 7.2 min (66 k-points) to 19 min (88 k-points) on 32 vCPUs (AMD EPYC), summing to 38 min.", "r²SCAN+U relaxation in a fixed cell, 11 runs (spin-polarised): from 2.6 min (32 atoms, 108 k-points, 6 steps) to 8.8 min (64 atoms, 48 k-points, cell with vacuum, 5 steps) on 16 vCPUs (AMD EPYC), summing to 61 min.", "r²SCAN+U relaxation in a fixed cell, 2 runs (spin-polarised): 8.3 min (32 atoms, 660 k-points, 7 steps) and 12 min (96 atoms, 32 k-points, cell with vacuum, 9 steps) on 32 vCPUs (AMD EPYC).", "r²SCAN+U single point with band energies (96 atoms, 66 k-points, bands at 22 k-points, spin-polarised, cell with vacuum): 9.1 min on 32 vCPUs (AMD EPYC).", "r²SCAN+U single point with band energies, 3 runs (spin-polarised): from 9 s (32 atoms, 24 k-points, bands at 1 k-point) to 6.8 min (96 atoms, 18 k-points, bands at 22 k-points, cell with vacuum) on 16 vCPUs (AMD EPYC), summing to 7.3 min.", "HSE06 single point with band energies (32 atoms, 24 k-points, bands at 3 k-points, spin-polarised): 2.3 min on 16 vCPUs (AMD EPYC).", "HSE06 single point, unfinished, 2 runs (64 atoms, spin-polarised, cell with vacuum): 10 h (12 k-points) and 20 h (8 k-points) on 16 vCPUs (AMD EPYC).", "HSE06 single point, with its SCF unconverged (64 atoms, 8 k-points, spin-polarised, cell with vacuum): 14 min on 16 vCPUs (AMD EPYC).", "Together these used 566 vCPU-hours.", "These runs were for 6 cuts of its faces together."]}}